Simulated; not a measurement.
{"formula": "MgS", "space_group": "R3m", "property": "electronic permittivity and Born charges", "method": {"name": "HSE06 perturbation theory, with the ions held, on the structure from r²SCAN", "program": "our DFT code", "known_error": "In our tests of HSE06 on 19 crystals without moments, the electronic permittivity was typically 2% from the measured one, and at worst 35% too low."}, "notes": ["The indices and the reflectance, at normal incidence, hold well below the gap and above the vibrations, and the polarisability is by Clausius and Mossotti's relation. A single permittivity is a mean over directions, and the single index and the reflectance follow from the mean electronic permittivity. The principal indices are listed lowest first, and the birefringence is their spread.", "Tensors have x along a and y in the plane of a and b, and a Born tensor is that of the atom at its site's listed position, with a row for each direction of the field. An element's sites are numbered in the structure's order.", "The structure's stability wasn't tested in HSE06.", "The remaining notes are on the crystal's structure and ground state.", "The gap in r²SCAN is typically 20 to 30% too narrow, by our tests."], "caution": "Some of these results are doubtful; see the notes after them.", "values": {"electronic_permittivity": 3.73, "refractive_index": 1.93, "principal_refractive_indices": [1.929, 1.929, 1.939], "birefringence": 0.01, "reflectance_below_the_gap": 0.101, "electronic_polarisability_Å3_per_formula_unit": 5.16, "electronic_permittivity_tensor": [[3.72, 0, 0], [0, 3.72, 0], [0, 0, 3.76]], "born_charges_e": [{"site": "Mg1", "mean": 1.91, "tensor": [[1.9, 0, 0], [0, 1.9, 0], [0, 0, 1.91]]}, {"site": "Mg2", "mean": 1.91, "tensor": [[1.88, 0, 0], [0, 1.88, 0], [0, 0, 1.97]]}, {"site": "Mg3", "mean": 1.91, "tensor": [[1.88, 0, 0], [0, 1.88, 0], [0, 0, 1.97]]}, {"site": "Mg4", "mean": 1.89, "tensor": [[1.9, 0, 0], [0, 1.9, 0], [0, 0, 1.88]]}, {"site": "Mg5", "mean": 1.9, "tensor": [[1.9, 0, 0], [0, 1.9, 0], [0, 0, 1.91]]}, {"site": "Mg6", "mean": 1.89, "tensor": [[1.9, 0, 0], [0, 1.9, 0], [0, 0, 1.88]]}, {"site": "S1", "mean": -1.91, "tensor": [[-1.89, 0, 0], [0, -1.89, 0], [0, 0, -1.94]]}, {"site": "S2", "mean": -1.91, "tensor": [[-1.89, 0, 0], [0, -1.89, 0], [0, 0, -1.94]]}, {"site": "S3", "mean": -1.9, "tensor": [[-1.9, 0, 0], [0, -1.9, 0], [0, 0, -1.91]]}, {"site": "S4", "mean": -1.9, "tensor": [[-1.9, 0, 0], [0, -1.9, 0], [0, 0, -1.91]]}, {"site": "S5", "mean": -1.9, "tensor": [[-1.9, 0, 0], [0, -1.9, 0], [0, 0, -1.91]]}, {"site": "S6", "mean": -1.9, "tensor": [[-1.9, 0, 0], [0, -1.9, 0], [0, 0, -1.91]]}]}, "measured": ["Measured on MgS (rock-salt, Fm-3m): electronic permittivity 5.11.", "Measured on MgS (rock salt, Fm-3m): electronic permittivity 5.1.", "Measured on MgS (Fm-3m): refractive index 2.268 (at 589 nm, 298 K)."], "structure": {"cell": {"a": 4.011, "c": 58.633}, "sites": [["Mg", "3a", 0, 0, 0], ["Mg", "3a", 0, 0, 0.111], ["Mg", "3a", 0, 0, 0.222], ["Mg", "3a", 0, 0, 0.389], ["Mg", "3a", 0, 0, 0.611], ["Mg", "3a", 0, 0, 0.8334], ["S", "3a", 0, 0, 0.0419], ["S", "3a", 0, 0, 0.1529], ["S", "3a", 0, 0, 0.2639], ["S", "3a", 0, 0, 0.4308], ["S", "3a", 0, 0, 0.6529], ["S", "3a", 0, 0, 0.8751]], "relaxed_in": "r²SCAN", "starting_structure": "a calculated one from the Alexandria database"}, "ground_state": {"method": "r²SCAN", "program": "our DFT code", "energy_above_hull_meV_per_atom": 29, "magnetic_order": "none"}, "repeats": [{"of": "the electrons' response", "report": ["Electronic permittivity: no result. By our estimate, VASP's finite fields in HSE06 would take longer for this cell and gap than we allow."]}], "notes_on_the_results": {"notes": ["Those differ slightly, which adds to the error of any difference between the runs, and can by itself fail a check.", "The field's k-mesh was a little too coarse. So HSE06's response is corrected by two thirds of the change that r²SCAN shows from that mesh to a converged one, since HSE06's electronic permittivity changed by about that share in our tests. Uncorrected, the mean electronic permittivity is 3.70.", "The remaining notes are on the crystal's structure and ground state.", "The crystal lies 29 meV per atom above another structure of this formula, a measured one (COD 9008672) in space group Fm-3m."]}, "run_times": {"this_property": ["Our DFT code, HSE06 single point (12 atoms, 16 k-points): 6 s on 16 vCPUs (AMD EPYC).", "Our DFT code, HSE06 DFPT permittivity and Born charges with their ground state (12 atoms, 16 k-points): 4.3 min on 16 vCPUs (Intel Xeon).", "Our DFT code, r²SCAN DFPT permittivity and Born charges with their ground state (12 atoms, 16 k-points): 73 s on 4 vCPUs (Intel Xeon).", "Our DFT code, r²SCAN DFPT permittivity and Born charges with their ground state (12 atoms, 49 k-points, further k-points of its own for the field's response): 20 s on 16 vCPUs (AMD EPYC).", "Together these used 81 vCPU-minutes."]}}